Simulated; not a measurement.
{"formula": "CuGaO2", "space_group": "R-3m", "property": "point defect", "of": {"defect": "Cl on O's site"}, "method": {"name": "HSE06 supercell at one k-point, with the atoms held where r²SCAN left them after a search in PBEsol, and corrected for its size", "program": "VASP 6.6.1, with our DFT code for the band gap and the permittivities, and pydefect 0.10.1 for the correction", "known_error": "Twenty donors' levels were 0.13 eV from measured ones on average, but the eight deeper than 0.1 eV were 0.3 off and the worst 1.2."}, "notes": ["Charges from +1 to −1 were calculated, in a supercell of 80 atoms whose images lie 10.3 Å apart. There, at one mean-value k-point, away from Γ, VASP relaxed nine defect structures with PBEsol, and then, with r²SCAN, the best at each charge that the defect held. A relaxation stops, often at its first step in the second functional, once it is predicted to gain under 4 meV more in the first or 8 meV in the second, and that gain is counted. One that runs out of steps may have up to 50 meV left. The size correction (after Kumagai and Oba) uses a static permittivity of 6.9 to 11.3 by axis.", "Only the nearest neighbours are listed, so longer bonds may be left out.", "The remaining notes are on the crystal's structure and ground state.", "r²SCAN puts Cu's and Ag's filled d levels too high, so such a compound's gap is typically 0.8 to 1.5 eV too narrow, and can close."], "caution": "Some of these results are doubtful; see the notes after them.", "values": {"host_band_gap_eV": 2.45, "stable_charges": [1, 0], "transition_levels": [{"charges": "+1/0", "above_valence_band_eV": 2.38, "below_conduction_band_eV": 0.07, "kind": "shallow donor"}]}, "structure": {"cell": {"a": 2.966, "c": 17.149}, "sites": [["Cu", "3a", 0, 0, 0], ["Ga", "3b", 0, 0, 0.5], ["O", "6c", 0, 0, 0.1079]], "relaxed_in": "r²SCAN", "starting_structure": "a calculated one from the Materials Project"}, "ground_state": {"method": "r²SCAN", "program": "our DFT code", "energy_above_hull_meV_per_atom": 0, "magnetic_order": "none"}, "notes_on_the_results": {"notes": ["VASP then ran HSE06 on three of the defect's structures and on the perfect cell, with the atoms held. Those are the states that were stable in r²SCAN or might become so, and the hybrid hasn't tested any other charge. The valence-band top is the perfect cell's highest level, moved by r²SCAN's step from its k-point to the true top, and the gap of 2.5 eV is HSE06's by our DFT code.", "As the Fermi level rises through the gap, the defect's charge goes from +1 to 0. (+1/0) is shallow: no deeper state of its electron was found, and a hydrogen-like model with a calculated band mass of 0.49 free-electron masses binds it by roughly 0.072 eV. No negative state was found to be stable in the gap (though the crossing (+1/−1) lies only 0.39 eV inside the conduction band).", "Counting from the valence-band top, the study from r²SCAN's energies, in the same gap, has (+1/0) shallow, about 0.072 eV from the conduction-band bottom by a hydrogen-like model.", "At a charge of +1, it has 1 Cu at 1.96 Å and 3 Ga at 2.36 Å, where O had 1 Cu at 1.85 Å and 3 Ga at 1.99 Å, and lies 0.3 Å off the site.", "In HSE06 some of the charge is in a band at a charge of 0, so that state is left out.", "At a charge of −1 the extra electrons spread widely from each of the search's usual starting structures that settled in PBEsol, whose conduction band lies too low. So four distorted starting structures were relaxed again at a k-point where that band lies 0.82 eV higher. The lowest structure that kept those electrons localised was relaxed in r²SCAN at the usual k-point, and kept them there too.", "These further numbers aren't settled. A state at a charge of 0 isn't counted, since some of the charge is in a band. If it is counted, then by HSE06's own states, at +1, 0 and −1, (+1/0) lies 0.04 eV below the conduction-band bottom. The energy of so spread an electron depends on the cell. At its one k-point, the perfect crystal's lowest empty level lies 0.50 eV above the conduction-band bottom, and the electron gains up to 0.15 eV by exchange with itself.", "A shallow level's depth isn't the hybrid's own, since the model takes its mass and permittivity from the study in r²SCAN. HSE06 often makes so wide a gap too narrow, by a few tenths of an eV or, in the widest, by over 2 eV, so levels may lie further from one edge or both than is given, and one just inside the true gap may be missed."]}, "run_times": {"this_property": ["Our DFT code, r²SCAN single point (4 atoms, 256 k-points): 2 s on 4 vCPUs (AMD EPYC).", "Our DFT code, HSE06 single point with band energies (4 atoms, 432 k-points, bands at 2 k-points): 19 s on 16 vCPUs (AMD EPYC).", "Our DFT code, r²SCAN single point with band energies (4 atoms, 400 k-points, bands at 4 k-points): 3 s on 4 vCPUs (AMD EPYC).", "Our DFT code, r²SCAN DFPT Γ-point phonons, permittivity and Born charges with their ground state (4 atoms, 432 k-points, further k-points of its own for the field's response): 21 s on 4 vCPUs (AMD EPYC).", "pydefect, finite-size charge corrections, 11 runs: 2 to 3 s each on 4 vCPUs, summing to 25 s.", "Its runs, timed or not, include those on the perfect crystal, and the semilocal search for the defect's structures."]}}